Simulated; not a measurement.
{"formula": "Li8N2Se", "space_group": "I4_1md", "property": "point defect", "of": {"defect": "interstitial N"}, "method": {"name": "r²SCAN supercell at one k-point, searched from several starting structures in PBEsol, corrected for its size, and set against HSE06's band edges", "program": "VASP 6.6.1, with our DFT code for the band edges and the permittivity, and pydefect 0.10.1 for the correction"}, "notes": ["Charges from +3 to −3 were calculated, in a supercell of 88 atoms whose images lie 9.9 Å apart. There, at one mean-value k-point, away from Γ, VASP relaxed 24 defect structures with PBEsol, and then, with r²SCAN, the best at each charge that the defect held. A relaxation stops, often at its first step in the second functional, once it is predicted to gain under 4 meV more in the first or 8 meV in the second, and that gain is counted. One that runs out of steps may have up to 50 meV left. The size correction (after Kumagai and Oba) uses a static permittivity of 18.5 to 18.6 by axis.", "Each charge's spin was chosen at a k-point that splits degenerate levels, and in PBEsol unless another came close there, so a higher one may be the true one. Only its likeliest places were calculated, so a lower one may have been missed. Only the nearest neighbours are listed, so longer bonds may be left out.", "The remaining notes are on the crystal's structure and ground state.", "The gap in r²SCAN is typically 20 to 30% too narrow, by our tests."], "caution": "Some of these results are doubtful; see the notes after them.", "structure": {"cell": {"a": 7.02, "c": 9.897}, "sites": [["Li", "4a", 0, 0, 0], ["Li", "4a", 0, 0, 0.4229], ["Li", "8b", 0, 0.1533, 0.1935], ["Li", "16c", 0.1881, 0.2353, 0.5584], ["N", "8b", 0, 0.2685, 0.3841], ["Se", "4a", 0, 0, 0.7349]], "relaxed_in": "r²SCAN", "starting_structure": "a calculated one from the Materials Project"}, "values": {"stable_charges": null, "transition_levels": null, "formation_energy_with_fermi_level_at_valence_band_top_eV": null, "formation_energy_with_fermi_level_in_mid_gap_eV": null}, "ground_state": {"method": "r²SCAN", "program": "our DFT code", "energy_above_hull_meV_per_atom": 0, "magnetic_order": "none"}, "notes_on_the_results": {"notes": ["The band edges are HSE06's, by our DFT code, 3.0 eV apart. Aligned by the mean electrostatic potential, HSE06's valence-band top lies 0.59 eV below r²SCAN's, and its conduction-band bottom 0.12 eV below r²SCAN's, whose gap is 2.53 eV with the supercell's settings. Unless it is said below, a deep level stays put while those edges move, so its depth changes by that edge's shift.", "The defect's levels aren't settled, since at a charge of −3 the whole cell rearranged. Started from the same rearrangement, the perfect supercell gains nothing that matters in PBEsol, so the rearrangement is the defect's own, and reaches too far for this cell.", "The study goes on without counting those runs of the defect, so none of the numbers below is settled. That leaves no calculated state at a charge of −3, though one there may be stable. It may lie far lower, so any formation energy below may be far too high, and any charge beyond those that were calculated is a guess. As the Fermi level rises through the gap, the defect's charge goes from +2 to +1, then 0, then −1. (+2/+1) lies 0.49 eV above the valence-band top and 2.51 eV below the conduction-band bottom. (+1/0) isn't settled: it comes out 1.49 eV above the valence-band top and 1.51 eV below the conduction-band bottom, but would move towards the trapped hole's level by as much as that one is too deep. The crossing (+1/−1) doesn't depend on that, and lies 1.91 eV above the valence-band top. (0/−1) lies 2.33 eV above the valence-band top and 0.67 eV below the conduction-band bottom: its hole traps itself on and around one N (one with 6 Li neighbours). That comes from the closed shell's own orbital, counted from the band edge, which avoids the self-interaction that spreads such a carrier. This level moves with that edge, so HSE06's shift is no part of its depth.", "At a charge of −1, it has 1 N at 1.48 Å and 1 Li at 1.80 Å, and one N atom has moved 0.8 Å away from it. At a charge of +1, with two unpaired electrons and 80% of the atoms' spin on two N, it has 1 N at 1.29 Å. At a charge of +2, with one unpaired electron and 65% of the atoms' spin on two N, it has 1 N at 1.24 Å. At a charge of 0 the defect has the trapped hole. 34% of its orbital is on one N, with 33% on another N nearby. The first N's 6 bonds to Li, of 1.76 to 2.01 Å, change by between −0.02 and +0.13 Å. The N moves 0.22 Å relative to those neighbours.", "Formation energy, not settled: 1.99 eV with the Fermi level in mid-gap (0.01 eV at the valence-band top and 1.32 eV at the conduction-band bottom), under the conditions of growth that favour the defect most, with a chemical potential, counted from the element at 0 K, of −1.03 eV for N, in equilibrium with N₂ gas at 1000 K and 1 bar. Under the conditions that favour it least, it costs 0.77 eV more.", "At a charge of 0 the defect can capture an electron from the conduction-band bottom, which frees 0.67 eV. Its luminescence isn't settled, since its levels aren't, so these numbers are only for information. The atoms then move, by 4.9 amu^½ Å in mass-weighted distance, and give 0.88 eV to phonons, which is more than that, so it gives off no light. Of that relaxation, 0.28 eV is the correction for the cell's size, mostly for the ions' polarisation beyond it. The motion and its forces are only those within the cell. By the forces that set off that motion, the phonons' mean energy is 70 meV, and so the Huang–Rhys factor is 13. The two states' parabolas cross 0.01 eV up, which is the classical barrier to capture without light. Any error in HSE06's gap passes into these energies.", "At a charge of −3 at least one starting structure didn't settle, or rearranged the whole cell, and is left out.", "These further numbers aren't settled. A state at a charge of −3 isn't counted, since the whole cell rearranged. If it is counted, then by r²SCAN's own states, at +3, +2, +1, 0, −1 and −3, without the trapped one, (−1/−3) lies 0.36 eV below the conduction-band bottom."], "on_the_method": {"known_error": "This sort of defect wasn't checked systematically, but donors' levels deeper than 0.1 eV were 0.4 eV from measured ones on average, and anion vacancies' 0.6 eV; formation energies were 0.5 eV off for Schottky and Frenkel pairs, nearly all in halides, and a like calculation of neutral oxygen vacancies was 0.8 eV off."}}, "run_times": {"this_property": ["Our DFT code, r²SCAN single point (22 atoms, 75 k-points): 10 s on 4 vCPUs (Intel Xeon).", "Our DFT code, HSE06 single point with band energies (22 atoms, 75 k-points, bands at 4 k-points): 1.8 min on 16 vCPUs (Intel Xeon).", "Our DFT code, r²SCAN single point with band energies (22 atoms, 75 k-points, bands at 4 k-points): 12 s on 4 vCPUs (Intel Xeon).", "Our DFT code, r²SCAN DFPT Γ-point phonons, permittivity and Born charges with their ground state (22 atoms, 75 k-points, further k-points of its own for the field's response): 41 s on 16 vCPUs (AMD EPYC).", "pydefect, finite-size charge corrections, 32 runs: 2 to 4 s each on 4 vCPUs, summing to 95 s.", "Its runs, timed or not, include those on the perfect crystal, and any on an element, but not those behind its hull of competing phases."]}}